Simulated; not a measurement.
{"formula": "Sc2PdO", "space_group": "C2/m", "property": "electric field gradients and quadrupole couplings", "method": {"name": "r²SCAN", "program": "dft", "known_error": "In our tests on 74 crystals, 83 quadrupole couplings of various elements lay typically 10% from the measured ones, and within 25% four times in five, though small ones can be far off."}, "notes": ["The gradients are for atoms at rest. Vzz is the tensor's principal value of largest size. A coupling is the size of eQVzz/h, for the isotope's tabulated quadrupole moment Q (Stone, IAEA, INDC(NDS)-0833, 2021). A site's number counts its element's sites in the structure's order."], "caution": "Some of these results are doubtful; see the notes after them.", "structure": {"cell": {"a": 13.271, "b": 3.352, "c": 6.511, "beta": 111.09}, "sites": [["Sc", "4i", 0.0194, 0, 0.2704], ["Sc", "4i", 0.2979, 0, 0.2711], ["Pd", "4i", 0.3828, 0, 0.9268], ["O", "4i", 0.1066, 0, 0.6029]], "relaxed_in": "r²SCAN", "starting_structure": "a calculated one from the Alexandria database"}, "values": {"sites": {"Sc1": {"Vzz_1e21_V_per_m2": 4.44, "asymmetry": 0.85, "Vzz_axis": "along b", "isotope": "45Sc", "quadrupole_coupling_size_MHz": 23.6, "highest_NQR_line_MHz": 4.68}, "Sc2": {"Vzz_1e21_V_per_m2": 6.33, "asymmetry": 0.34, "Vzz_axis": "at 89° to its shortest bond (to O)", "isotope": "45Sc", "quadrupole_coupling_size_MHz": 33.7, "highest_NQR_line_MHz": 7.13}, "Pd": {"Vzz_1e21_V_per_m2": null}, "O": {"Vzz_1e21_V_per_m2": 1.62, "asymmetry": 0.25, "isotope": "17O", "quadrupole_coupling_size_MHz": 1.0, "highest_NQR_line_MHz": 0.297}}}, "ground_state": {"method": "r²SCAN", "program": "dft", "energy_above_hull_meV_per_atom": 102, "magnetic_order": "none"}, "notes_on_the_results": {"notes": ["In 10²¹ V/m², Vzz comes out as −7.42 (asymmetry 0.01) at Pd. That isn't given as a value, since it's what is left of large parts that cancel, on which our codes have disagreed.", "At O, a coarser mesh of k-points may change the gradient by up to a quarter, or by 0.04 × 10²¹ V/m² where it is small.", "Where the asymmetry is near 1, Vzz's sign and axis say little."]}, "run_times": {"this_property": ["r²SCAN single point with electric field gradients, 2 runs (8 atoms): 16 s (1,440 k-points) and 26 s (3,000 k-points) on 16 vCPUs (AMD EPYC)."]}}